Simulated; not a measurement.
{"formula": "Ba6Au2Ga", "space_group": "Fmmm", "property": "electric field gradients and quadrupole couplings", "method": {"name": "r²SCAN+rVV10", "program": "dft", "known_error": "In our tests on 74 crystals, none a known magnet or with a U, 83 quadrupole couplings lay typically 10% from the measured ones, but small ones can be far off, and in four salts with nearly degenerate d orbitals Fe's Mössbauer splittings were mostly 1.6 to 3 times too large."}, "notes": ["The gradients are for atoms at rest. Vzz is the tensor's principal value of largest size. A coupling is the size of eQVzz/h, for the isotope's tabulated quadrupole moment Q (Stone, IAEA, INDC(NDS)-0833, 2021). A site's number counts its element's sites in the structure's order. The gradients are calculated with harder PAW data than usual, which can change the gradients at elements other than Au by about a tenth.", "Spin–orbit coupling is left out, which can move the gradients at and beside Au. In our tests it moved some heavy elements' by next to nothing, and Bi's in Bi₂Se₃ by over half."], "caution": "Some of these results are doubtful; see the notes after them.", "values": {"sites": {"Ba1": {"Vzz_1e21_V_per_m2": -2.36, "asymmetry": 0.54, "isotope": "137Ba", "quadrupole_coupling_size_MHz": 13.5, "highest_NQR_line_MHz": 7.05}, "Ba2": {"Vzz_1e21_V_per_m2": -1.68, "asymmetry": 0.06, "isotope": "137Ba", "quadrupole_coupling_size_MHz": 9.58, "highest_NQR_line_MHz": 4.79}, "Ga": {"Vzz_1e21_V_per_m2": 0.88, "asymmetry": 0.26, "isotope": "69Ga", "quadrupole_coupling_size_MHz": 3.63, "highest_NQR_line_MHz": 1.84}}}, "structure": {"cell": {"a": 5.742, "b": 15.192, "c": 17.132}, "sites": [["Ba", "8h", 0, 0.3747, 0], ["Ba", "16m", 0, 0.1218, 0.1685], ["Au", "8i", 0, 0, 0.3376], ["Ga", "4a", 0, 0, 0]], "relaxed_in": "r²SCAN+rVV10", "starting_structure": "a calculated one from the Alexandria database"}, "ground_state": {"method": "r²SCAN+rVV10", "program": "dft", "energy_above_hull_meV_per_atom": 3, "magnetic_order": "ferromagnetic", "kind_of_order_is_decided_in_this_method": false}, "notes_on_the_results": {"notes": ["The run for the nuclei lost most of the crystal's weak moments, so its values aren't those of the magnetic state.", "By Löwdin's projections, Au's d orbitals hold 9.69 electrons, and dxy + dx²−y² − (dxz + dyz)/2 − dz² is 0.00, with z along the axis of Vzz. These counts move charge from anions to cations, so they compare only between sites with like neighbours, and to about 0.03 electron. A positive imbalance makes Vzz more positive, but uneven p orbitals, which aren't counted, often outweigh it.", "At Ba1, Ba2 and Ga, a coarser mesh of k-points may change the gradient by up to a quarter, or by 0.04 × 10²¹ V/m² where it is small.", "The remaining notes are on the crystal's structure and ground state.", "The magnetic order is undecided, since the lowest states are too close to rank with confidence. DFT often gives a metal weak moments that the real one lacks, so this one's may not be real."]}, "run_times": {"this_property": ["r²SCAN+rVV10 single point with electric field gradients, 2 runs (9 atoms, spin-polarised, 800 eV cutoff): 6.4 min (648 k-points) and 6.8 min (1,029 k-points) on 16 vCPUs (AMD EPYC).", "r²SCAN+rVV10 single point, 2 runs (9 atoms, 324 k-points, spin-polarised): 58 to 94 s each on 16 vCPUs (AMD EPYC).", "Together these used 4.2 vCPU-hours."]}}